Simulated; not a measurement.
{"formula": "Na2Sb4O7", "space_group": "C2/c", "property": "band gap", "method": {"name": "HSE06, without phonons or spin–orbit coupling, but for the values that name the coupling", "program": "dft"}, "notes": ["HSE06's band edges were sought on its k-mesh, at points where the ground state's bands lie at or near their edges, and where its own levels pointed to a narrower gap. So a place that symmetry doesn't fix is usually taken from those bands, and is only rough.", "The change that spin–orbit coupling makes to the gap is from HSE06 made self-consistent with it.", "Coordinates of k are in the reciprocal axes of the conventional cell."], "structure": {"cell": {"a": 11.259, "b": 16.712, "c": 5.688, "beta": 117}, "sites": [["Na", "8f", 0.0801, 0.0931, 0.0731], ["Sb", "8f", 0.1421, 0.2453, 0.682], ["Sb", "8f", 0.214, 0.4318, 0.2758], ["O", "4e", 0, 0.8044, 0.25], ["O", "8f", 0.1357, 0.1357, 0.4932], ["O", "8f", 0.2067, 0.3158, 0.0422], ["O", "8f", 0.1935, 0.0131, 0.8996]], "relaxed_in": "r²SCAN", "starting_structure": "a measured one from the Crystallography Open Database"}, "values": {"band_gap_eV": 4.04, "gap_type": "indirect", "valence_top_at": "near k = (0, 0.67, 0)", "conduction_bottom_at": "near k = (0.78, 0, −0.5)", "least_direct_gap_eV": 4.25, "least_direct_gap_at": "zone-boundary point k = (0, 1, 0)", "band_gap_with_spin_orbit_eV": 4.03, "least_direct_gap_with_spin_orbit_eV": 4.24}, "ground_state": {"method": "r²SCAN", "program": "dft", "energy_above_hull_meV_per_atom": 0, "band_gap_eV": 3.36, "band_gap_with_spin_orbit_eV": 3.35, "magnetic_order": "none"}, "notes_on_the_results": {"on_the_method": {"known_error": "In our tests on crystals other than halides to which it gave 4 to 6 eV, HSE06 missed 14 measured band gaps by 0.4 eV on average, nearly always too narrow, and 28 edges of absorption by as much, either way."}}, "run_times": {"this_property": ["HSE06 single point with band energies, 2 runs (26 atoms): 33 s (9 k-points, bands at 3 k-points) and 56 s (18 k-points, bands at 6 k-points) on 16 vCPUs (AMD EPYC).", "HSE06+SOC single point with band energies (26 atoms, 9 k-points, bands at 3 k-points): 2.4 min on 32 vCPUs (AMD EPYC).", "Together these used 1.7 vCPU-hours."]}}